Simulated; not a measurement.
{"material": "amorphous Ge₂₅Ga₁₂Se₆₃", "nominal_atomic_percent": {"Ga": 12.0, "Ge": 25.0, "Se": 63.0}, "how_its_cells_were_made": "A learned potential (a NEP) cooled 6 melts of about 100 atoms (starting temperature 1200 K) at 0.7 K/ps, under 0.3 GPa, and another, PET-MAD, annealed them. VASP, in r²SCAN+rVV10 without spin, then relaxed each glass's atoms and volume at 0 K. The melts were cooled under a load, which was chosen to bring six trial glasses near their measured densities. So fast a quench leaves more disorder than a real glass has, and the composition may really crystallise or unmix.", "cell": "Number 3 of 6. One cell's values scatter about the glass's.", "atoms_in_the_cell": {"Ga": 12, "Ge": 25, "Se": 63}, "structure": {"method": "A learned potential's quench, last relaxed in r²SCAN+rVV10 by our DFT code.", "cubic_cell_side_angstrom": 14.075, "positions_angstrom": {"Ga": [[2.27, 0.96, 10.6], [13.03, 12.88, 2.46], [13.35, 6.04, 4.99], [4.71, 10.0, 9.16], [6.64, 13.99, 11.5], [4.19, 12.57, 13.64], [0.44, 10.12, 9.81], [6.7, 1.21, 0.48], [8.87, 12.02, 9.35], [9.34, 12.53, 3.37], [6.81, 7.49, 14.01], [12.43, 4.34, 8.25]], "Ge": [[9.78, 4.35, 6.07], [11.01, 9.38, 4.33], [0.68, 5.73, 1.61], [3.49, 2.19, 13.05], [5.95, 11.72, 3.57], [7.68, 8.98, 6.85], [1.12, 9.65, 1.79], [2.81, 9.54, 11.73], [12.92, 1.63, 9.49], [1.68, 12.59, 5.14], [3.92, 7.67, 1.98], [9.97, 7.85, 13.52], [10.05, 1.2, 12.43], [9.39, 2.09, 9.38], [12.1, 5.08, 0.21], [5.35, 4.46, 1.05], [11.58, 9.99, 8.11], [4.11, 1.82, 7.76], [11.25, 1.66, 1.92], [4.08, 0.75, 5.55], [8.85, 9.1, 2.99], [4.63, 7.08, 7.58], [2.3, 5.1, 7.59], [11.42, 10.32, 11.52], [6.96, 2.99, 5.84]], "Se": [[6.96, 8.81, 4.54], [13.84, 9.94, 7.52], [10.66, 12.11, 7.78], [11.73, 9.44, 13.72], [9.36, 11.45, 11.58], [11.94, 12.64, 0.3], [5.19, 13.65, 1.5], [6.96, 7.1, 8.15], [12.37, 2.15, 7.26], [5.81, 2.06, 12.39], [10.41, 3.72, 1.16], [12.65, 6.84, 1.67], [1.15, 5.05, 3.8], [3.39, 6.17, 9.39], [11.03, 0.3, 10.4], [2.69, 11.27, 10.02], [0.89, 8.26, 11.27], [11.49, 4.63, 4.47], [0.52, 0.01, 9.34], [9.12, 2.03, 6.16], [4.25, 12.42, 5.52], [3.72, 5.78, 5.82], [6.95, 10.93, 8.14], [4.2, 0.19, 9.45], [1.21, 12.08, 2.58], [8.59, 10.98, 1.64], [7.64, 12.72, 4.99], [9.09, 3.13, 11.72], [2.36, 6.88, 0.36], [4.02, 9.26, 7.0], [2.38, 0.1, 13.0], [5.95, 3.3, 7.99], [8.38, 13.85, 13.4], [14.07, 6.02, 7.39], [4.89, 8.57, 11.07], [5.56, 1.99, 4.22], [13.04, 1.07, 3.3], [0.12, 4.07, 14.05], [2.79, 9.03, 3.52], [9.26, 0.72, 2.63], [11.19, 8.54, 9.95], [5.16, 5.88, 2.92], [13.19, 8.49, 4.45], [13.1, 3.73, 10.49], [12.14, 0.88, 13.83], [5.68, 11.91, 11.93], [10.88, 5.95, 12.45], [5.78, 5.56, 13.11], [7.75, 5.11, 5.08], [1.91, 2.81, 7.7], [10.24, 5.32, 8.18], [13.2, 11.73, 11.04], [8.9, 7.09, 1.57], [10.17, 8.58, 6.53], [3.38, 3.1, 1.13], [7.65, 0.07, 9.31], [1.96, 0.91, 4.59], [5.5, 9.12, 1.01], [8.12, 8.4, 12.25], [11.52, 11.78, 4.28], [2.49, 10.76, 13.78], [7.2, 3.16, 1.7], [2.38, 3.24, 11.31]]}}, "density": {"method": "The volume that VASP's r²SCAN+rVV10 gave after the learned potential's quench.", "known_error": "It was about 4% under the measured density in 32 chalcogenide glasses and films.", "g_per_cm3": 4.54}, "thermal_conductivity": {"method": "Calculated by the harmonic theory of Allen and Feldman, in r²SCAN+rVV10 without spin, by our plane-wave PAW DFT code. That relaxed the cell's atoms again at its volume, to 0.003 eV/Å, and found its force constants by perturbation theory, at 420 eV and Γ. They were interpolated to 4×4×4 wavevectors, with the long-ranged forces of the Born charges. A mode's diffusivity sums its couplings to the others by the heat flux, and we gave that sum's delta function a Gaussian's standard deviation of 0.43 meV, which is four spacings of the lower half of the modes. The modes have Bose–Einstein statistics, and the structure is frozen at every temperature. Anharmonicity, the long free paths of sound waves, any electrons' heat and a film's interfaces are left out.", "known_error": "It usually reads low, and it failed its check on changes. For about 35 chalcogenide glasses and films at room temperature, it gave a median of about 0.75 of the measured value, and 0.6 to 1.15 for eight in ten. Most bulk selenides read about 0.7, as did Ge₂Sb₂Te₅, the best-measured film, while one laboratory's films and two Te-rich glasses mostly read high. It followed the changes among bulk Ge–Ga–Se glasses, but among like tellurides it did worse than assuming none. Other temperatures are unchecked, and many such glasses soften or crystallise below 600 K.", "at_300_k_w_per_m_k": 0.192, "along_x_y_and_z_at_300_k_w_per_m_k": [0.233, 0.18, 0.164], "by_temperature_w_per_m_k": {"100 K": 0.167, "150 K": 0.181, "200 K": 0.187, "250 K": 0.19, "300 K": 0.192, "400 K": 0.194, "500 K": 0.195, "600 K": 0.196}}, "dielectric_response": {"method": "Perturbation theory in r²SCAN+rVV10 by our DFT code, on one shifted k-point, with the ions' part from the harmonic modes at Γ. One soft mode can dominate that part in a cell.", "known_error": "These weren't checked against measurements, and defect levels in a quenched cell's gap can inflate them. In 99 chalcogenide cells the electronic constant was a median 6% above that of a method in VASP, and the static one 9%.", "electronic_dielectric_constant": 7.23, "static_dielectric_constant": 11.5, "mean_born_charges_e": {"Ga": 2.51, "Ge": 2.4, "Se": -1.43}}, "run_times": ["r²SCAN+rVV10 relaxation, perturbation theory with a field and Allen–Feldman sums in our DFT code (100 atoms): 3,520 s on 16 vCPUs (AMD EPYC)."]}